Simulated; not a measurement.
{"material": "amorphous SiO₂/largely crystalline HfO₂ with an oxide layer of 50% Lu and 50% P", "family": "dipole layers between amorphous silica and largely crystalline hafnia", "design": {"dopant": "P", "codopant": "Lu", "share": 50}, "added_cations_1e14_per_cm2": {"Lu": 3.63, "P": 3.63}, "method": "Learned potentials made this structure. NEP89 quenched the two films, and PET-MAD relaxed them, and then, with every mass set to 25 u, melted the middle of the stack at 5000 K, held it at 3200 K for 4.5 ps, cooled it to 1400 K in 9 ps and then to 100 K, and relaxed it. r²SCAN at 500 eV (PAW, Γ point, dipole correction) then relaxed it for up to 12 steps, towards 0.12 eV/Å. Atoms tagged 0 stayed where the potentials put them, and those tagged 2 moved as one body. The undoped stacks' and crystalline oxides' values were calculated beforehand in the DFT code, with the same PAW files. A threshold shift is the vacuum step of a blank, which is the same stack with a layer of HfO₂, less this stack's. In trials with P alone, no chain of bonds joined the silica to the hafnia in 3 of 16 cells. The shift of such a cell is that of two separate faces with the oxide between them, and not of a bonded gate stack.", "check_against_measurements": "This method missed its check: for six elements, differences between mean shifts were 0.32 V off, where 0.25 was allowed and predicting no change gives 0.44. That supports a large change's direction, and not its size. The other quantities are unchecked. No measured shift was compared for Lu. No measured shift was compared for P.", "limits": "There is no silicon channel, gate metal or fixed charge, and the layer was put at the interface by hand. The potentials have no explicit long-range electrostatics. PET-MAD's energies favour large dipoles more than r²SCAN's do, so it probably exaggerates differences between layers. The slab's free faces can set its gap. The melt's height is fixed by an assumed volume for each oxide, which the added thickness mostly repeats.", "note": "This is one small glass. Its step scatters from glass to glass by 0.6 to 1.2 V, depending on the layer, so only the mean of many is a prediction. A state's shares are as the DFT code divides it among the atoms, and another division would give other shares.", "zero_of_the_shifts": "The blank only adds HfO₂ to HfO₂, which should shift nothing, yet its vacuum step lies 0.26 ± 0.05 V from that of the stack with no layer, for an unknown cause. So the zero of these shifts is unsure by about that much, and those from the blank were mostly more negative than the measured ones.", "threshold_shift_of_all_cells_V": {"mean": -0.295, "standard_error": 0.094, "cells": 126, "mean_from_the_stack_with_no_layer": -0.034}, "r2SCAN": {"vacuum_step_hafnia_less_silica_eV": -1.353, "slab_gap_eV": 4.181, "highest_filled_state_shares": {"Si": 0.0, "O": 0.95, "Hf": 0.05, "Lu": 0.0, "P": 0.0}, "lowest_empty_state_shares": {"Si": 0.0, "O": 0.39, "Hf": 0.56, "Lu": 0.04, "P": 0.01}, "threshold_shift_V": -0.56, "largest_force_left_eV_per_angstrom": 0.086, "dopants": {"Lu": {"effective_coordination_number": 4.83, "oxygen_bond_angstrom": 2.171, "share_of_its_oxygens_on_Si": 0.3, "share_of_its_oxygens_on_Hf": 0.75}, "P": {"effective_coordination_number": 3.95, "oxygen_bond_angstrom": 1.535, "share_of_its_oxygens_on_Si": 0.07, "share_of_its_oxygens_on_Hf": 0.67}}, "Si_O_Si_bridges": 43, "oxygens_on_one_Si": 10, "O_O_bonds": 0}, "structure_from_the_learned_potentials": {"cell_angstrom": [10.5, 10.5, 30.0], "elements": "Si Si O O O O Si Si O Si Si Si O O Si O O O O O Si Si Si O Si Si O O Si Si O Si O O O O O Si Si O O O O O O O O O O O Si O Si O O O Si O O O Si O O O O O O O O Si Si O O O O O O O O Hf Hf O Hf Hf O O Hf O O Hf Hf O O O Hf O O O O O O O Hf O O Hf Hf Hf Hf O O Hf Hf O O O Hf Hf O O O O O O Hf O O Hf Hf O O O O Hf O O Hf O O O Hf O Hf O O O O O O O Lu O O P O Lu P O O P P O Lu O Lu O O O", "tags": "010100010111011111010101011000001110111100011011101101011010000110011010122222112222222112211212121211111112222112212221112122121212211111221111111111111111111111111111", "positions_angstrom": [[0.085, 1.847, 6.48], [1.174, 8.388, 9.63], [5.733, 1.923, 9.143], [1.232, 2.176, 11.9], [9.48, 2.924, 5.849], [9.494, 8.159, 6.42], [8.336, 3.964, 6.476], [9.151, 8.04, 11.484], [6.788, 7.422, 6.19], [2.579, 1.91, 12.814], [5.858, 0.385, 9.779], [3.346, 9.762, 11.343], [6.843, 3.628, 5.901], [3.666, 3.555, 9.946], [4.461, 6.991, 12.545], [3.151, 0.452, 12.393], [6.93, 5.296, 13.912], [7.818, 8.424, 10.642], [8.656, 5.58, 6.372], [8.661, 6.797, 12.425], [0.212, 9.227, 6.771], [0.43, 3.562, 11.576], [4.4, 2.756, 8.748], [10.09, 4.012, 12.921], [8.275, 7.118, 6.852], [6.913, 8.259, 9.309], [1.965, 9.442, 10.561], [4.267, 8.167, 5.409], [3.259, 9.254, 6.159], [3.869, 7.798, 8.527], [1.657, 8.867, 6.048], [5.261, 3.991, 6.162], [2.801, 7.829, 15.847], [8.403, 3.23, 14.946], [9.528, 9.24, 12.514], [4.216, 2.88, 5.537], [5.302, 7.797, 9.509], [9.097, 0.111, 13.279], [7.273, 6.73, 13.313], [4.407, 10.291, 10.233], [1.594, 2.156, 5.931], [10.28, 0.24, 6.284], [2.362, 7.375, 8.955], [3.718, 8.358, 12.107], [6.034, 7.219, 12.373], [8.092, 7.309, 8.472], [8.422, 1.629, 9.681], [2.258, 1.917, 14.354], [7.165, 3.038, 11.73], [3.715, 9.208, 7.73], [9.79, 4.032, 14.509], [6.631, 9.813, 8.798], [5.203, 6.975, 6.088], [0.245, 1.546, 17.539], [8.313, 3.641, 8.057], [0.428, 3.32, 15.438], [7.827, 1.696, 11.196], [0.012, 2.103, 8.082], [10.47, 7.727, 10.535], [4.516, 6.73, 7.528], [3.172, 1.799, 6.208], [5.078, 5.465, 5.462], [3.427, 1.845, 7.819], [1.644, 4.637, 11.322], [10.021, 3.532, 10.23], [3.462, 0.288, 5.652], [4.916, 3.97, 7.775], [9.055, 1.299, 12.189], [6.688, 0.53, 11.159], [9.313, 2.744, 8.95], [3.232, 4.29, 11.328], [0.502, 9.185, 8.39], [4.582, 9.398, 15.1], [4.364, 4.146, 22.778], [1.887, 2.391, 24.536], [4.696, 5.896, 24.59], [9.946, 2.389, 24.591], [1.887, 5.893, 24.537], [2.545, 4.53, 18.578], [6.672, 9.708, 15.363], [3.253, 9.393, 23.063], [7.136, 9.394, 24.535], [5.841, 7.642, 24.164], [0.59, 4.138, 24.166], [4.364, 0.644, 22.779], [1.836, 7.644, 22.577], [0.589, 7.639, 24.164], [9.751, 4.176, 17.989], [0.227, 3.015, 20.221], [0.592, 0.639, 24.166], [8.504, 9.392, 23.063], [0.179, 9.04, 19.838], [3.02, 5.94, 20.878], [9.616, 0.64, 22.778], [1.756, 4.18, 20.483], [7.086, 7.639, 22.577], [7.96, 9.179, 16.642], [1.887, 9.391, 24.536], [3.002, 2.681, 20.794], [7.138, 5.894, 24.537], [8.515, 8.007, 19.08], [3.057, 9.236, 20.877], [6.74, 4.01, 20.402], [7.785, 5.917, 17.5], [7.637, 3.025, 18.52], [1.747, 7.673, 20.457], [9.456, 5.966, 18.976], [3.252, 5.895, 23.063], [5.839, 0.642, 24.165], [4.695, 9.392, 24.59], [7.134, 2.391, 24.535], [6.723, 0.748, 20.525], [4.359, 9.226, 19.347], [9.947, 5.89, 24.588], [1.836, 4.142, 22.58], [7.603, 0.083, 13.907], [8.503, 2.389, 23.064], [8.503, 5.89, 23.063], [4.693, 2.396, 24.591], [4.46, 6.174, 16.739], [0.493, 6.02, 20.233], [5.923, 9.304, 20.746], [9.614, 4.138, 22.779], [5.664, 5.832, 20.68], [3.253, 2.394, 23.063], [7.086, 0.641, 22.579], [5.194, 0.577, 19.16], [5.838, 4.143, 24.166], [0.927, 1.27, 15.645], [7.083, 4.144, 22.58], [8.204, 2.285, 20.845], [1.836, 0.644, 22.578], [9.614, 7.641, 22.776], [6.804, 7.468, 20.489], [8.411, 9.331, 21.016], [8.198, 5.777, 20.66], [7.796, 4.076, 16.816], [5.655, 2.414, 20.799], [4.365, 7.644, 22.776], [9.946, 9.39, 24.59], [9.545, 2.219, 18.964], [5.328, 4.2, 18.877], [4.238, 5.922, 19.021], [3.818, 9.595, 17.433], [7.383, 7.782, 14.564], [4.268, 6.676, 14.182], [5.046, 1.998, 14.471], [10.124, 0.439, 14.479], [3.591, 3.17, 12.461], [8.748, 0.141, 19.092], [1.035, 4.927, 16.809], [6.019, 3.433, 16.155], [6.156, 0.926, 16.42], [3.569, 6.457, 15.554], [2.913, 7.572, 18.892], [6.587, 3.298, 13.666], [5.21, 2.068, 15.983], [3.99, 5.68, 11.71], [2.472, 5.448, 15.356], [3.374, 9.31, 16.022], [9.194, 9.288, 19.688], [9.648, 5.458, 15.284], [4.159, 2.453, 19.039], [2.145, 10.127, 15.734], [8.783, 7.332, 16.201], [0.005, 6.755, 17.495], [5.509, 7.596, 18.912], [3.966, 2.137, 16.852]]}, "structure_after_r2SCAN": {"cell_angstrom": [10.5, 10.5, 30.0], "elements": "Si Si O O O O Si Si O Si Si Si O O Si O O O O O Si Si Si O Si Si O O Si Si O Si O O O O O Si Si O O O O O O O O O O O Si O Si O O O Si O O O Si O O O O O O O O Si Si O O O O O O O O Hf Hf O Hf Hf O O Hf O O Hf Hf O O O Hf O O O O O O O Hf O O Hf Hf Hf Hf O O Hf Hf O O O Hf Hf O O O O O O Hf O O Hf Hf O O O O Hf O O Hf O O O Hf O Hf O O O O O O O Lu O O P O Lu P O O P P O Lu O Lu O O O", "tags": "010100010111011111010101011000001110111100011011101101011010000110011010122222112222222112211212121211111112222112212221112122121212211111221111111111111111111111111111", "positions_angstrom": [[0.085, 1.847, 6.48], [1.17, 8.368, 9.614], [5.733, 1.923, 9.143], [1.344, 2.237, 11.875], [9.48, 2.924, 5.849], [9.494, 8.159, 6.42], [8.336, 3.964, 6.476], [9.174, 7.924, 11.4], [6.788, 7.422, 6.19], [2.679, 1.955, 12.796], [5.846, 0.374, 9.751], [3.335, 9.778, 11.313], [6.843, 3.628, 5.901], [3.657, 3.534, 9.944], [4.48, 7.014, 12.47], [3.195, 0.491, 12.348], [6.818, 5.178, 13.696], [7.834, 8.413, 10.625], [8.656, 5.58, 6.372], [8.642, 6.688, 12.329], [0.212, 9.227, 6.771], [0.489, 3.582, 11.516], [4.4, 2.756, 8.748], [10.072, 4.001, 12.793], [8.275, 7.118, 6.852], [6.914, 8.255, 9.302], [1.938, 9.426, 10.57], [4.267, 8.167, 5.409], [3.259, 9.254, 6.159], [3.869, 7.798, 8.527], [1.657, 8.867, 6.048], [5.261, 3.991, 6.162], [2.78, 7.653, 15.801], [8.234, 2.926, 14.602], [9.669, 9.088, 12.406], [4.216, 2.88, 5.537], [5.301, 7.796, 9.512], [9.17, -0.07, 13.16], [7.271, 6.625, 13.238], [4.387, 10.289, 10.188], [1.594, 2.156, 5.931], [10.28, 0.24, 6.284], [2.362, 7.375, 8.955], [3.726, 8.386, 12.087], [6.049, 7.287, 12.378], [8.092, 7.309, 8.472], [8.456, 1.579, 9.635], [2.382, 1.999, 14.342], [7.266, 2.982, 11.643], [3.715, 9.208, 7.73], [9.614, 3.762, 14.31], [6.627, 9.802, 8.776], [5.203, 6.975, 6.088], [0.389, 1.236, 17.353], [8.313, 3.641, 8.057], [0.266, 3.04, 15.214], [7.879, 1.605, 11.153], [0.012, 2.103, 8.082], [10.48, 7.605, 10.442], [4.516, 6.73, 7.528], [3.172, 1.799, 6.208], [5.078, 5.465, 5.462], [3.427, 1.845, 7.819], [1.698, 4.676, 11.322], [10.074, 3.53, 10.185], [3.462, 0.288, 5.652], [4.916, 3.97, 7.775], [9.112, 1.147, 12.103], [6.684, 0.497, 11.128], [9.313, 2.744, 8.95], [3.281, 4.329, 11.297], [0.502, 9.185, 8.39], [4.749, 9.115, 15.399], [4.397, 3.601, 22.524], [1.92, 1.845, 24.282], [4.73, 5.35, 24.336], [9.979, 1.843, 24.337], [1.921, 5.348, 24.283], [2.495, 4.11, 18.306], [6.82, 9.505, 15.313], [3.287, 8.847, 22.809], [7.169, 8.849, 24.281], [5.874, 7.096, 23.911], [0.623, 3.593, 23.912], [4.397, 0.098, 22.525], [1.869, 7.098, 22.324], [0.622, 7.094, 23.911], [9.758, 3.739, 17.694], [0.15, 2.715, 19.968], [0.625, 0.094, 23.912], [8.538, 8.846, 22.809], [0.246, 8.542, 19.653], [3.073, 5.406, 20.619], [9.649, 0.095, 22.524], [1.814, 3.681, 20.233], [7.12, 7.094, 22.324], [8.115, 9.0, 16.577], [1.92, 8.846, 24.282], [2.982, 2.12, 20.51], [7.171, 5.349, 24.284], [8.608, 7.535, 18.805], [3.1, 8.708, 20.657], [6.729, 3.48, 20.138], [7.756, 5.533, 17.443], [7.665, 2.73, 18.317], [1.782, 7.155, 20.218], [9.507, 5.41, 18.834], [3.286, 5.35, 22.81], [5.872, 0.096, 23.912], [4.729, 8.847, 24.336], [7.167, 1.846, 24.281], [6.812, 0.177, 20.279], [4.376, 8.701, 19.128], [9.98, 5.344, 24.334], [1.869, 3.597, 22.326], [7.695, -0.228, 13.776], [8.536, 1.844, 22.81], [8.537, 5.345, 22.809], [4.727, 1.85, 24.337], [4.32, 5.78, 16.501], [0.528, 5.529, 20.089], [5.929, 8.757, 20.549], [9.647, 3.592, 22.525], [5.702, 5.338, 20.379], [3.287, 1.849, 22.809], [7.119, 0.096, 22.325], [5.368, -0.02, 18.855], [5.872, 3.598, 23.913], [1.023, 1.081, 15.461], [7.117, 3.598, 22.326], [8.244, 1.734, 20.574], [1.87, 0.099, 22.324], [9.648, 7.096, 22.522], [6.839, 6.961, 20.214], [8.431, 8.822, 20.746], [8.227, 5.278, 20.465], [7.824, 3.79, 16.541], [5.702, 1.831, 20.535], [4.398, 7.099, 22.523], [9.979, 8.844, 24.336], [9.544, 1.822, 18.718], [5.237, 3.636, 18.685], [4.254, 5.413, 18.74], [3.374, 9.449, 17.485], [7.445, 7.543, 14.578], [4.194, 6.579, 14.057], [5.152, 1.586, 14.308], [10.218, 0.256, 14.335], [3.733, 3.23, 12.459], [8.888, -0.319, 18.88], [1.077, 4.52, 16.628], [5.965, 3.249, 15.917], [6.413, 0.806, 16.3], [3.442, 6.272, 15.377], [2.953, 7.074, 18.659], [6.283, 3.231, 13.402], [5.336, 1.794, 15.801], [4.063, 5.721, 11.573], [2.271, 5.372, 15.08], [3.352, 9.129, 16.002], [9.276, 8.809, 19.451], [9.317, 5.083, 15.241], [4.219, 1.797, 18.828], [2.309, 9.975, 15.332], [8.781, 7.047, 16.257], [0.059, 6.287, 17.378], [5.536, 7.119, 18.626], [4.079, 1.733, 16.65]]}, "run_times": ["melt and quench of 2 cells with the learned potential PET-MAD, 64 runs (168 atoms): 2,691 to 5,800 s each on 4 vCPUs (AMD EPYC, Intel Xeon).", "r²SCAN relaxation, 128 runs (168 atoms): 142 to 1,393 s each on 16 vCPUs (AMD EPYC, Intel Xeon).", "HSE06 single point, 4 runs (168 atoms): 432 to 876 s each on 16 vCPUs (AMD EPYC, Intel Xeon)."]}